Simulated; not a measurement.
{"formula": "CuI", "space_group": "F-43m", "property": "sound speeds, the Debye temperature, and rough estimates of the thermal conductivity", "method": {"name": "Christoffel's equation for sound, starting from the crystal as relaxed in revTPSS", "program": "VASP 6.6.1", "run_in": "revTPSS", "by_quantity": ["Debye temperature, longitudinal speed of sound, transverse speed of sound: revTPSS, from the elastic constants"], "in_general": "The elastic constants, from strained cells in the ground state's own method, give the speeds and the Debye temperature. Cahill's model gives the conductivity of a glass, and Slack's formula a rough one for the crystal, with no scattering calculated and the anharmonicity guessed from Poisson's ratio. In our test on 51 measured crystals, with r²SCAN's elastic constants, Slack's was typically off by a factor of 2.6, either way. The ground state's own program gives the stresses. Our own scripts fit the elastic constants to them, and apply the published formulas."}, "values": {"longitudinal_sound_speed_of_a_polycrystal_in_km/s": 3.27, "shear_sound_speed_of_a_polycrystal_in_km/s": 1.58, "Debye_mean_of_the_sound_speeds_in_km/s": 1.75, "highest_sound_speed_in_any_direction_in_km/s": 3.49, "lowest_sound_speed_in_any_direction_in_km/s": 1.19, "acoustic_impedance_of_a_polycrystal_in_MRayl": 19.2, "Debye_temperature_from_the_elastic_constants_in_K": 174, "least_lattice_thermal_conductivity_at_300_K_by_Cahill's_model_in_W/(m_K)": 0.39, "lattice_thermal_conductivity_at_300_K_by_Slack's_formula_in_W/(m_K)": 2.1}, "structure": {"cell": {"a": 5.996}, "sites": [["Cu", "4a", 0, 0, 0], ["I", "4c", 0.25, 0.25, 0.25]], "relaxed_in": "revTPSS", "starting_structure": "a measured one from the Crystallography Open Database"}, "notes_on_the_results": {"notes": ["Sound, from the elastic constants by VASP's revTPSS: in a polycrystal 3.27 km/s lengthwise and 1.58 in shear, from a bulk modulus of 43.2 GPa, a shear modulus of 14.6 GPa and a density of 5.87 g/cm³. Its acoustic impedance is 19.2 MRayl.", "The three waves' speeds in km/s are 3.04, 1.90 and 1.90 along a. Over all directions they range from 1.19 to 3.49.", "Debye temperature: 174 K, from a mean speed of 1.75 km/s, which is over the single crystal's directions and weights the slowest waves most.", "Cahill's model gives 0.39 W/(m K) at 300 K for the conductivity that its lattice would have as a glass, which is roughly the least that it could have.", "Slack's formula gives 2.1 W/(m K) at 300 K, for 2 atoms in the primitive cell and a Grüneisen parameter of 2.12, which is only guessed from Poisson's ratio, 0.35. No scattering of phonons was calculated."]}, "run_times": {"this_calculation": ["The learned potential PET-OMat, finite-difference Hessian to precondition DFT's relaxation, 2 runs (2 atoms): 14 s each on 4 vCPUs (AMD EPYC).", "VASP, revTPSS relaxation in a fixed cell for the elastic constants, 2 runs (2 atoms, 7×7×7 k-mesh, 3 steps): 90 to 92 s each on 4 vCPUs (AMD EPYC).", "Together these used 14 vCPU-minutes."]}}